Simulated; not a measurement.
{"formula": "MgPd6Te", "space_group": "P4/mmm", "property": "optical response and colour of a metal", "method": {"name": "r²SCAN", "program": "dft", "known_error": "In our tests on 21 metals, its reflectance near 633 nm missed the measured one by 4 percentage points in the median, but by 19 to 28 in copper, TiN and AuAl₂, and in an earlier test by 38 in VN."}, "notes": ["The spectrum is that of independent particles, without local fields or spin–orbit coupling. The free electrons' damping isn't calculated, but taken as 0.1 eV. The transitions between bands are smeared by 0.1 eV, and their lifetimes, which would smooth peaks and dips, are left out.", "A reflectance is a flat surface's at normal incidence, and the colour is that of its mirror reflection in daylight. They and ε are means over polarisations. The film is free-standing and has that mean ε, and the sunlight is AM1.5G. The sphere is far smaller than the wavelength, and a value for a range is a mean over photon energy.", "The lowest plasmon is taken as the first energy at which ε₁ rises through zero with an ε₂ under 2, or under 5 if that zero is sharp."], "values": {"unscreened_plasma_energy_of_free_electrons_eV": 2.93, "least_unscreened_plasma_energy_over_polarisations_eV": 2.54, "polarisation_of_plasmon_and_onset": "across c", "lowest_plasmon_eV": null, "interband_onset_eV": null, "reflectance_percent": {"450 nm": 58, "550 nm": 61, "633 nm": 60, "650 nm": 60}, "permittivity_at_633_nm": {"ε1": -2.4, "ε2": 28}, "interband_ε2": {"0.5 eV": 75, "0.75 eV": 55, "1 eV": 36, "1.25 eV": 38, "1.5 eV": 34, "2 eV": 27, "3 eV": 12, "5 eV": 6.1}, "plasmonic_quality_−ε1/ε2_at_633_nm": 0.09, "colour_CIELAB": {"L*": 82, "a*": -1, "b*": 2, "C*": 3}, "sunlight_absorbed_by_an_opaque_piece_percent": 38, "daylight_through_a_10_nm_film_percent": 19, "width_of_hyperbolic_range_eV": 0.0, "absorption_of_a_small_sphere_in_water_um2_per_um3": {"400 to 700 nm": 15, "700 to 1350 nm": 4.1}, "mean_interband_ε2_from_800_to_2500_nm": 45}, "structure": {"cell": {"a": 5.62, "c": 4.01}, "sites": [["Mg", "1a", 0, 0, 0], ["Pd", "2f", 0, 0.5, 0], ["Pd", "4k", 0.2457, 0.2457, 0.5], ["Te", "1c", 0.5, 0.5, 0]], "relaxed_in": "r²SCAN", "starting_structure": "a calculated one from the Alexandria database"}, "ground_state": {"method": "r²SCAN", "program": "dft", "energy_above_hull_meV_per_atom": 61, "magnetic_order": "none"}, "notes_on_the_results": {"notes": ["The free electrons' plasma energy is 2.93 eV (3.1 across c and 2.5 along c). The plasmon is given for light polarised across c, where the crystal conducts best. That polarisation's ε₁ first rises through zero at 0.64 eV, but with an ε₂ of 57 that is too damped to count as a plasmon. That polarisation has no plasmon up to 24 eV.", "For light polarised across c, the ε₂ of the transitions between bands is already over 1 at 0.3 eV, the lowest energy that is looked at, so no onset is given.", "At 633 nm, depending on the polarisation, it reflects 59% across c and 62% along c, a contrast of 3 points.", "The absorption of a small sphere of it in water has no strong, clear peak between 0.5 and 5 eV, but rises to 79 μm² per μm³ by 5 eV. The sphere's plasmon needs ε₁ near −3.5 and a small ε₂.", "From 1.40 eV to 1.92 eV, ε₁ is negative for one polarisation and positive for another, and that is the widest of several such stretches. But to count as hyperbolic it has to be larger in size than ε₂ in both, and no such range is 0.05 eV wide. Within that stretch it comes nearest at 1.84 eV, where ε is −3.4 + 26i across c and 2.4 + 30i along c."]}, "run_times": {"this_property": ["r²SCAN single point with independent-particle optics (8 atoms, 448 k-points, 112-point k-mesh for the optics, 137 bands, k·p interpolation between the k-points): 77 s on 4 vCPUs (AMD EPYC)."]}}